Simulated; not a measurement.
{"material": "amorphous Si₅₀Ge₂₀Se₃₀", "nominal_atomic_percent": {"Ge": 20.0, "Se": 30.0, "Si": 50.0}, "how_its_cells_were_made": "A learned potential (a NEP) cooled 6 melts of about 100 atoms (starting temperature 1200 K) at 0.7 K/ps, under 0.3 GPa, and another, PET-MAD, annealed them. VASP, in r²SCAN+rVV10 without spin, then relaxed each glass's atoms and volume at 0 K. The melts were cooled under a load, which was chosen to bring six trial glasses near their measured densities. So fast a quench leaves more disorder than a real glass has, and the composition may really crystallise or unmix.", "cell": "Number 4 of 6. One cell's values scatter about the glass's.", "atoms_in_the_cell": {"Ge": 20, "Se": 30, "Si": 50}, "structure": {"method": "A learned potential's quench, last relaxed in r²SCAN+rVV10 by our DFT code.", "cubic_cell_side_angstrom": 13.294, "positions_angstrom": {"Ge": [[3.32, 10.57, 10.28], [8.29, 13.03, 12.98], [9.45, 3.41, 12.37], [5.4, 1.39, 9.0], [6.67, 12.8, 5.61], [8.87, 12.11, 6.61], [11.89, 2.26, 12.11], [1.44, 2.05, 6.99], [0.92, 7.77, 11.2], [10.47, 12.02, 10.1], [1.45, 9.81, 5.97], [13.06, 3.49, 10.29], [12.96, 6.81, 7.9], [8.84, 9.79, 5.82], [11.35, 12.66, 6.13], [11.74, 9.01, 7.85], [8.66, 3.06, 6.08], [2.71, 5.78, 5.82], [0.15, 10.69, 0.24], [2.65, 8.22, 9.55]], "Se": [[5.29, 10.69, 11.65], [7.33, 3.18, 0.32], [0.54, 1.63, 0.25], [5.63, 7.02, 0.12], [0.27, 3.53, 3.6], [2.2, 0.64, 3.91], [13.11, 11.6, 2.54], [4.15, 1.7, 12.5], [10.65, 9.71, 4.22], [10.62, 12.87, 0.55], [2.2, 6.53, 3.6], [7.8, 12.38, 2.17], [10.64, 6.26, 4.01], [2.98, 4.67, 8.7], [8.13, 10.52, 12.84], [9.72, 7.62, 0.35], [2.32, 5.09, 0.23], [6.27, 5.56, 3.61], [5.76, 2.3, 3.38], [0.64, 8.63, 1.5], [5.43, 8.43, 7.31], [7.49, 6.58, 10.86], [7.4, 8.83, 2.29], [7.01, 13.13, 9.96], [4.26, 11.4, 8.21], [3.2, 12.33, 0.98], [7.85, 9.67, 9.14], [9.85, 3.09, 2.37], [11.34, 0.54, 4.05], [12.36, 5.09, 0.84]], "Si": [[3.09, 10.2, 4.24], [5.19, 1.07, 6.65], [10.04, 5.09, 5.91], [2.22, 11.76, 7.21], [4.55, 10.52, 0.52], [7.37, 0.73, 3.72], [2.06, 11.85, 2.94], [12.23, 10.3, 5.82], [6.52, 9.17, 5.43], [8.93, 13.22, 8.69], [0.84, 4.08, 5.78], [4.3, 5.43, 12.42], [0.56, 12.87, 12.49], [8.63, 3.37, 10.04], [12.13, 4.7, 6.92], [5.34, 11.01, 4.6], [9.2, 10.17, 10.9], [6.12, 2.95, 5.62], [11.58, 4.49, 2.91], [3.4, 1.21, 10.38], [12.36, 10.69, 9.47], [11.61, 13.19, 11.83], [13.11, 5.92, 10.14], [3.69, 8.2, 3.17], [9.39, 8.63, 7.77], [1.84, 7.69, 7.23], [5.94, 7.78, 3.72], [12.74, 0.81, 7.57], [3.87, 8.31, 0.84], [9.48, 2.19, 8.26], [11.75, 2.81, 8.35], [0.57, 12.39, 8.79], [6.42, 6.34, 7.25], [9.13, 5.57, 9.56], [8.8, 6.41, 7.39], [1.89, 2.73, 9.33], [1.91, 7.38, 0.03], [5.61, 3.44, 12.11], [10.46, 5.56, 12.9], [2.93, 0.44, 6.08], [12.62, 9.54, 11.54], [5.96, 5.68, 9.42], [10.56, 8.43, 11.64], [10.96, 6.32, 10.75], [9.44, 1.76, 4.19], [6.12, 10.75, 2.33], [6.32, 3.42, 9.88], [5.2, 5.13, 5.65], [1.98, 12.62, 10.63], [3.88, 6.22, 10.24]]}}, "density": {"method": "The volume that VASP's r²SCAN+rVV10 gave after the learned potential's quench.", "known_error": "It was about 4% under the measured density in 32 chalcogenide glasses and films.", "g_per_cm3": 3.69}, "thermal_conductivity": {"method": "Calculated by the harmonic theory of Allen and Feldman, in r²SCAN+rVV10 without spin, by our plane-wave PAW DFT code. That relaxed the cell's atoms again at its volume, to 0.003 eV/Å, and found its force constants by perturbation theory, at 300 eV and Γ. They were interpolated to 4×4×4 wavevectors, with the long-ranged forces of the Born charges. A mode's diffusivity sums its couplings to the others by the heat flux, and we gave that sum's delta function a Gaussian's standard deviation of 0.69 meV, which is four spacings of the lower half of the modes. The modes have Bose–Einstein statistics, and the structure is frozen at every temperature. Anharmonicity, the long free paths of sound waves, any electrons' heat and a film's interfaces are left out.", "known_error": "It usually reads low, and it failed its check on changes. For about 35 chalcogenide glasses and films at room temperature, it gave a median of about 0.75 of the measured value, and 0.6 to 1.15 for eight in ten. Most bulk selenides read about 0.7, as did Ge₂Sb₂Te₅, the best-measured film, while one laboratory's films and two Te-rich glasses mostly read high. It followed the changes among bulk Ge–Ga–Se glasses, but among like tellurides it did worse than assuming none. Other temperatures are unchecked, and many such glasses soften or crystallise below 600 K.", "at_300_k_w_per_m_k": 0.291, "along_x_y_and_z_at_300_k_w_per_m_k": [0.29, 0.327, 0.257], "by_temperature_w_per_m_k": {"100 K": 0.229, "150 K": 0.261, "200 K": 0.277, "250 K": 0.286, "300 K": 0.291, "400 K": 0.297, "500 K": 0.3, "600 K": 0.301}}, "dielectric_response": {"method": "Perturbation theory in r²SCAN+rVV10 by our DFT code, on one shifted k-point, with the ions' part from the harmonic modes at Γ. One soft mode can dominate that part in a cell.", "known_error": "These weren't checked against measurements, and defect levels in a quenched cell's gap can inflate them. In 99 chalcogenide cells the electronic constant was a median 6% above that of a method in VASP, and the static one 9%. In this cell, the program warned that the k-points may be too few for this response.", "electronic_dielectric_constant": 11.8, "static_dielectric_constant": 13.8, "mean_born_charges_e": {"Ge": 0.62, "Se": -1.6, "Si": 0.71}}, "run_times": ["r²SCAN+rVV10 relaxation, perturbation theory with a field and Allen–Feldman sums in our DFT code (100 atoms): 594 s on 16 vCPUs (AMD EPYC)."]}